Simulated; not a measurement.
{"formula": "Cu2InAlS4", "space_group": "I-42m", "property": "point defect", "of": {"defect": "Al on In's site"}, "method": {"name": "r²SCAN supercell at one k-point, searched from several starting structures in PBEsol, corrected for its size, and set against HSE06's band edges", "program": "VASP 6.6.1, with our DFT code for the band edges and the permittivity, and pydefect 0.10.1 for the correction", "known_error": "This sort of defect wasn't checked systematically, but donors' levels deeper than 0.1 eV were 0.4 eV from measured ones on average, and anion vacancies' 0.6 eV; formation energies were 0.5 eV off for Schottky and Frenkel pairs, nearly all in halides, and a like calculation of neutral oxygen vacancies was 0.8 eV off."}, "notes": ["Charges from +2 to −2 were calculated, in a supercell of 48 atoms whose images lie 10.1 Å apart. There, at one mean-value k-point, away from Γ, VASP relaxed twelve defect structures with PBEsol, and then, with r²SCAN, the best at each charge that the defect held. A relaxation stops, often at its first step in the second functional, once it is predicted to gain under 4 meV more in the first or 8 meV in the second, and that gain is counted. One that runs out of steps may have up to 50 meV left. The size correction (after Kumagai and Oba) uses a static permittivity of 8.7 to 9.8 by axis.", "An electron that might trap itself beside it wasn't sought. Only the nearest neighbours are listed, so longer bonds may be left out.", "The remaining notes are on the crystal's structure and ground state.", "r²SCAN puts Cu's and Ag's filled d levels too high, so such a compound's gap is typically 0.6 to 1.1 eV too narrow, and can close."], "structure": {"cell": {"a": 5.416, "c": 10.739}, "sites": [["Cu", "4d", 0, 0.5, 0.25], ["In", "2a", 0, 0, 0], ["Al", "2b", 0, 0, 0.5], ["S", "8i", 0.2325, 0.2325, 0.3689]], "relaxed_in": "r²SCAN", "starting_structure": "a calculated one from the Alexandria database"}, "values": {"host_band_gap_eV": 1.76, "stable_charges": [0], "transition_levels": [], "formation_energy_with_fermi_level_at_valence_band_top_eV": {"0": 0.15}, "formation_energy_with_fermi_level_in_mid_gap_eV": 0.15, "growth_for_these_energies": {"favours_the_defect": "most", "chemical_potentials_from_elements_at_0_K_eV": {"Al": -1.57, "In": -0.25}, "in_equilibrium_with": ["solid CuAlS₂ from the Materials Project"]}}, "ground_state": {"method": "r²SCAN", "program": "our DFT code", "energy_above_hull_meV_per_atom": 4, "magnetic_order": "none"}, "notes_on_the_results": {"notes": ["Aligned by the mean electrostatic potential, HSE06's valence-band top lies 0.76 eV below r²SCAN's, and its conduction-band bottom 0.09 eV above r²SCAN's, whose gap is 0.91 eV with the supercell's settings. Unless it is said below, a deep level stays put while those edges move, so its depth changes by that edge's shift.", "The defect is neutral at every Fermi level, with no level in the gap.", "At a charge of 0, it has 4 S at 2.29 Å, where In had 4 S at 2.49 Å.", "These energies put the crystal 4 meV per atom above its competing phases of other formulas, which is within the functional's error, so it is taken as level with them, which narrows the chemical potentials' range or fixes them."]}, "run_times": {"this_property": ["Our DFT code, r²SCAN single point (8 atoms, 75 k-points): 8 s on 4 vCPUs (AMD EPYC).", "Our DFT code, HSE06 single point with band energies (8 atoms, 5×5×5 k-mesh, bands at 1 k-point): 44 s on 16 vCPUs (AMD EPYC).", "Our DFT code, r²SCAN single point with band energies (8 atoms, 147 k-points, bands at 4 k-points): 9 s on 4 vCPUs (AMD EPYC).", "Our DFT code, r²SCAN DFPT Γ-point phonons, permittivity and Born charges with their ground state (8 atoms, 147 k-points, 9×9×9 k-mesh for the density and further k-points of its own for the field's response): 49 s on 16 vCPUs (AMD EPYC).", "pydefect, finite-size charge corrections, 11 runs: 2 to 3 s each on 4 vCPUs (AMD EPYC), summing to 25 s.", "Its runs, timed or not, include those on the perfect crystal, and any on an element, but not those behind its hull of competing phases."]}}